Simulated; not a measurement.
{"formula": "SrAuZn", "space_group": "C2/m", "property": "Mössbauer parameters", "of": {"nucleus": "197Au"}, "method": {"name": "r²SCAN", "program": "dft", "known_error": "Those of linear gold(I) were 11 to 38% too small, and those of square-planar gold(III) up to 1.9 mm/s off, most of all where the measured one is near zero."}, "notes": ["Spin–orbit coupling is left out, which can move the gradients at and beside Au. In our tests it moved some heavy elements' by next to nothing, and Bi's in Bi₂Se₃ by over half.", "The line was fitted to shifts from −1.47 to +2.45 mm/s, so one outside that range may be further off."], "values": {"sites": {"Au": {"isomer_shift_mm_per_s": null, "quadrupole_splitting_mm_per_s": 1.25, "Vzz_1e21_V_per_m2": 11.4, "asymmetry": 0.46, "Vzz_axis": "at 77° to its shortest bond (to Zn)"}}}, "structure": {"cell": {"a": 11.02, "b": 4.572, "c": 7.671, "beta": 132.07}, "sites": [["Sr", "4i", 0.0473, 0, 0.3034], ["Au", "4i", 0.3227, 0, 0.2672], ["Zn", "4i", 0.3361, 0, 0.8995]], "relaxed_in": "r²SCAN", "starting_structure": "a calculated one from the Alexandria database"}, "ground_state": {"method": "r²SCAN", "program": "dft", "energy_above_hull_meV_per_atom": 33, "magnetic_order": "none"}, "notes_on_the_results": {"notes": ["The parameters are for atoms at rest. Velocities are for the γ ray of 77.3 keV. The splitting has the sign of eQVzz, for the ground level's tabulated quadrupole moment Q of +547 mb (Stone, IAEA, INDC(NDS)-0833, 2021).", "At Au the isomer shift comes out as +5.44 mm/s.", "By Löwdin's projections in the DFT code, Au's d orbitals hold 9.73 electrons, and dxy + dx²−y² − (dxz + dyz)/2 − dz² is 0.00, with z along the axis of Vzz. These counts move charge from anions to cations, so they compare only between sites with like neighbours, and to about 0.03 electron. A positive imbalance makes Vzz more positive, but uneven p orbitals, which aren't counted, often outweigh it.", "The isomer shift is against a source in Pt, from the density at the nucleus by a straight line that is fitted to the measured shifts of 12 sites. It misses those by nearly a fifth of their range, so the shift isn't given as a value.", "The remaining notes are on the crystal's structure and ground state.", "The crystal lies 33 meV per atom above another structure of this formula, one from Alexandria in space group P-6m2."]}, "run_times": {"this_property": ["r²SCAN single point with electric field gradients (6 atoms, 2,916 k-points): 81 s on 16 vCPUs (Intel Xeon).", "r²SCAN single point with electric field gradients on a coarser k-mesh as a check (6 atoms, 1,372 k-points): 63 s on 4 vCPUs (Intel Xeon).", "r²SCAN single point (6 atoms, 672 k-points): 34 s on 4 vCPUs (Intel Xeon).", "Together these used 28 vCPU-minutes."]}}